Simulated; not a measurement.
{"formula": "TiTa6Nb5", "space_group": "Immm", "property": "relaxed structure and formation energy", "method": {"name": "r²SCAN", "program": "dft", "known_error": "On alloys and other crystals with few anions or none in our tests, it missed measured formation enthalpies by 0.05 eV per atom and volumes by 1.5% on average. Its competing phases and elements may have used any of our builds. Put on one zero, their energies agreed within 0.13 meV per atom in nine of ten, but about one magnetic run in fifty ended in another state."}, "notes": ["A learned potential took the relaxation's first steps, and DFT finished it. No distortion of lower symmetry was looked for, except any that an order of spins or orbitals brings, so the crystal may be unstable against one.", "The values with spin–orbit coupling rest on a further run, with no atom moved. All the others leave it out.", "The hull is built from a list of measured and predicted phases of these elements, in the same method. Most of those were relaxed by a learned potential and then loosely by DFT, which in a few left the potential's cell as it was.", "In our tests the cohesive energies of 22 transition metals missed by 0.4 eV per atom on average, and a compound carries its elements' errors in proportion.", "The states at the Fermi level are averaged over about 0.1 eV.", "A label such as Ta1 counts that element's sites, in the structure's order.", "The formation energy is relative to ω-Ti (lower in r²SCAN than its usual form), bcc Ta and bcc Nb.", "Our list of phases has no other structure of this formula, so none was compared."], "values": {"formation_energy_eV_per_atom": 0.015, "energy_above_hull_meV_per_atom": 21, "cohesive_energy_eV_per_atom": 7.03, "band_gap_eV": 0.0, "states_at_fermi_level_per_eV_per_atom": 1.33, "unenhanced_sommerfeld_coefficient_mJ_per_K2_per_mol_of_atoms": 3.14, "density_g_per_cm3": 12.32, "volume_Å3_per_atom": 17.95, "magnetic_order": "none", "formation_energy_with_spin_orbit_eV_per_atom": 0.011, "band_gap_with_spin_orbit_eV": 0.0, "states_at_fermi_level_with_spin_orbit_per_eV_per_atom": 1.35, "dimensions_of_bonding": 3, "is_polar": false, "nearest_neighbours_Å": {"Ta–Nb": 2.82, "Nb–Nb": 2.83, "Ti–Ta": 2.86}, "neighbours": {"Ti": "8 Ta (4 at 2.86 and 4 at 3.26 Å) and 6 Nb (4 at 2.87 and 2 at 3.27 Å)", "Ta1": "6 Nb (2 at 2.82, 2 at 2.92 and 2 at 3.35 Å), 6 Ta (4 at 2.86 and 2 at 3.30 Å) and 2 Ti at 3.26 Å", "Ta2": "7 Nb (3 at 2.84 to 2.86 and 4 at 3.29 to 3.31 Å), 6 Ta (4 at 2.86, 1 at 3.29 and 1 at 3.30 Å) and 1 Ti at 2.86 Å", "Nb1": "8 Ta (4 at 2.85 and 4 at 3.35 Å) and 6 Nb (4 at 2.87 and 2 at 3.28 Å)", "Nb2": "5 Nb (2 at 2.83, 2 at 2.87 and 1 at 3.34 Å), 8 Ta (2 at 2.86, 2 at 2.92 and 4 at 3.29 Å) and 1 Ti at 3.27 Å", "Nb3": "8 Ta (2 at 2.82, 2 at 2.84 and 4 at 3.31 Å), 4 Nb (2 at 2.83, 1 at 3.28 and 1 at 3.33 Å) and 2 Ti at 2.87 Å"}, "lowest_mixture_of_other_formulas": [{"formula": "Ta2Nb3", "space_group": "C2/m", "share_of_atoms": 0.694, "formation_energy_eV_per_atom": -0.005, "structure_is_by_analogy": true}, {"formula": "Ta", "space_group": "P-42_1m", "share_of_atoms": 0.222, "formation_energy_eV_per_atom": -0.01, "lies_below_the_elements_reference": true, "structure_is_from": "the Materials Project"}, {"formula": "Ti", "share_of_atoms": 0.083}], "energy_above_that_mixture_meV_per_atom": 21}, "structure": {"cell": {"a": 4.668, "b": 9.336, "c": 9.885}, "sites": [["Ti", "2a", 0, 0, 0], ["Ta", "4h", 0, 0.2568, 0.5], ["Ta", "8l", 0, 0.2512, 0.1662], ["Nb", "2d", 0.5, 0, 0.5], ["Nb", "4i", 0, 0, 0.3311], ["Nb", "4j", 0.5, 0, 0.1687]], "relaxed_in": "r²SCAN", "before_relaxation": {"source": "a calculated one from the Alexandria database", "space_group": "Immm", "cell": {"a": 4.682, "b": 9.32, "c": 9.97}, "sites": [["Ti", "2a", 0, 0, 0], ["Ta", "4h", 0, 0.2559, 0.5], ["Ta", "8l", 0, 0.2507, 0.1664], ["Nb", "2d", 0.5, 0, 0.5], ["Nb", "4i", 0, 0, 0.3315], ["Nb", "4j", 0.5, 0, 0.1681]]}}, "notes_on_the_results": {"notes": ["The relaxed crystal is itself among the listed phases, one from Alexandria.", "No lower state came from starting with parallel or opposed spins."]}, "run_times": {"relaxation_and_ground_state": ["The learned potential PET-MAD, first guess at the structure, which DFT may not use (12 atoms): 9 s on 4 vCPUs (AMD EPYC).", "r²SCAN single point, 15 runs (12 atoms): from 12 s (144 k-points, light settings) to 34 s (144 k-points, spin-polarised, light settings) on 4 vCPUs (AMD EPYC), summing to 6.0 min.", "r²SCAN single point, 4 runs: from 13 s (12 atoms, 432 k-points) to 30 s (24 atoms, 80 k-points, spin-polarised, light settings) on 16 vCPUs (AMD EPYC), summing to 91 s.", "r²SCAN relaxation, 2 runs (12 atoms): 14 s (180 k-points, 6 steps) and 23 s (432 k-points, 5 steps) on 16 vCPUs (AMD EPYC).", "r²SCAN single point with band energies (12 atoms, 288 k-points, bands at 204 k-points): 20 s on 16 vCPUs (AMD EPYC).", "r²SCAN single point with density of states (12 atoms, 81 k-points, 648-point k-mesh for the density of states): 14 s on 16 vCPUs (AMD EPYC).", "r²SCAN+SOC single point with density of states (12 atoms, 81 k-points, 648-point k-mesh for the density of states): 28 s on 16 vCPUs (AMD EPYC).", "Together these used 75 vCPU-minutes."]}}